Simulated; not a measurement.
{"formula": "Cs2MgZn2S4", "space_group": "C2/m", "property": "Bader charges", "method": {"name": "r²SCAN+rVV10, with Bader's analysis of the density", "program": "our DFT code", "known_error": "In our tests on over 100 crystals, our DFT code's and VASP's mean charges of an element differed by 0.01 e in the median, and by about 0.3 e at most, in perchlorates, where our DFT code's match a calculation with all the electrons."}, "notes": ["Sites are numbered by element in the order of the structure's list, and are given only where an element's atoms differ by 0.05 e or more.", "A Bader charge is not an oxidation state: in a salt it's usually smaller, and in an alloy it also counts how the atoms share the space.", "Our own script averages the atoms' charges, and gives any maximum of the density on a bond between two like atoms of a non-metal or metalloid to those atoms.", "The remaining notes are on the crystal's structure and ground state.", "The gap in r²SCAN+rVV10 is typically 20 to 30% too narrow, by our tests."], "values": {"mean_charges_e": {"Cs": 0.79, "Mg": 1.7, "Zn": 0.9, "S": -1.27}, "charges_of_unlike_sites_e": {"S1": -1.17, "S2": -1.38}, "mean_basin_volumes_Å3": {"Cs": 34.1, "Mg": 6.2, "Zn": 12.7, "S": 30.3}}, "structure": {"cell": {"a": 15.128, "b": 3.876, "c": 7.875, "beta": 106.9}, "sites": [["Cs", "4i", 0.1293, 0, 0.5391], ["Mg", "2a", 0, 0, 0], ["Zn", "4i", 0.3301, 0, 0.0221], ["S", "4i", 0.2031, 0, 0.1571], ["S", "4i", 0.4775, 0, 0.2051]], "relaxed_in": "r²SCAN+rVV10", "starting_structure": "a calculated one from the Alexandria database"}, "ground_state": {"method": "r²SCAN+rVV10", "program": "our DFT code", "energy_above_hull_meV_per_atom": 30, "magnetic_order": "none"}, "run_times": {"this_property": ["Our DFT code, r²SCAN+rVV10 single point with Bader charges (9 atoms, 200 k-points): 10 s on 16 vCPUs (Intel Xeon)."]}}